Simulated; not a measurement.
{"formula": "Ca2RuInN", "space_group": "P4/mmm", "property": "electric field gradients and quadrupole couplings", "method": {"name": "r²SCAN", "program": "dft", "known_error": "In our tests on 74 crystals, 83 quadrupole couplings of various elements lay typically 10% from the measured ones, and within 25% four times in five, though small ones can be far off."}, "notes": ["The gradients are for atoms at rest. Vzz is the tensor's principal value of largest size. A coupling is the size of eQVzz/h, for the isotope's tabulated quadrupole moment Q (Stone, IAEA, INDC(NDS)-0833, 2021).", "Spin–orbit coupling is left out, which can move the gradients at and beside In. In our tests it moved some heavy elements' by next to nothing, and Bi's in Bi₂Se₃ by over half."], "caution": "Some of these results are doubtful; see the notes after them.", "values": {"sites": {"Ca": {"Vzz_1e21_V_per_m2": 3.37, "asymmetry": 0.94, "isotope": "43Ca", "quadrupole_coupling_size_MHz": 3.33, "highest_NQR_line_MHz": 0.645}, "Ru": {"Vzz_1e21_V_per_m2": -14.6, "asymmetry": 0.0, "isotope": "101Ru", "quadrupole_coupling_size_MHz": 162, "highest_NQR_line_MHz": 48.7}, "In": {"Vzz_1e21_V_per_m2": -5.59, "asymmetry": 0.0, "Vzz_axis": "along c", "isotope": "115In", "quadrupole_coupling_size_MHz": 104, "highest_NQR_line_MHz": 17.4}, "N": {"Vzz_1e21_V_per_m2": -4.57, "asymmetry": 0.0, "isotope": "14N", "quadrupole_coupling_size_MHz": 2.26, "highest_NQR_line_MHz": 1.7}}}, "structure": {"cell": {"a": 5.051, "c": 3.829}, "sites": [["Ca", "2e", 0, 0.5, 0.5], ["Ru", "1a", 0, 0, 0], ["In", "1c", 0.5, 0.5, 0], ["N", "1b", 0, 0, 0.5]], "relaxed_in": "r²SCAN", "starting_structure": "a calculated one from the Alexandria database"}, "ground_state": {"method": "r²SCAN", "program": "dft", "energy_above_hull_meV_per_atom": 83, "magnetic_order": "none"}, "notes_on_the_results": {"notes": ["By Löwdin's projections, In's p orbital along the axis of Vzz holds 0.80 electrons, and the two across it 0.77 each on average. These counts move charge from anions to cations, so they compare only between sites with like neighbours, and to about 0.03 electron. In our tests an imbalance of under 0.2 electron followed the gradient poorly.", "At Ca, Ru and N, a coarser mesh of k-points may change the gradient by up to a quarter, or by 0.04 × 10²¹ V/m² where it is small.", "Where the asymmetry is near 1, Vzz's sign and axis say little."]}, "run_times": {"this_property": ["r²SCAN single point with electric field gradients, 2 runs (5 atoms): 14 s (1,944 k-points) and 26 s (3,840 k-points) on 4 vCPUs (AMD EPYC).", "r²SCAN single point (5 atoms, 882 k-points): 10 s on 4 vCPUs (AMD EPYC).", "Together these used 3.3 vCPU-minutes."]}}